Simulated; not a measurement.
{"formula": "MnO2", "space_group": "R-3m", "property": "relaxed structure and formation energy", "method": {"name": "r²SCAN+U+rVV10 (U = 1.7 eV on Mn)", "program": "dft", "known_error": "On oxides and halides with a U in our tests, it missed measured formation enthalpies by 0.03 eV per atom and volumes by 2% on average. Its competing phases and elements may have used any of our builds. Put on one zero, their energies agreed within 0.13 meV per atom in nine of ten, but about one magnetic run in fifty ended in another state."}, "notes": ["A learned potential took the relaxation's first steps, and DFT finished it. No distortion of lower symmetry was looked for, except any that an order of spins or orbitals brings, so the crystal may be unstable against one.", "The hull is built from a list of measured and predicted phases of these elements, in the same method. Most of those were relaxed by a learned potential and then loosely by DFT, which in a few left the potential's cell as it was.", "The energies of the metals with a U, and of O₂, F₂ and Cl₂, each have a shift that is fitted to measured formation enthalpies.", "The formation energy is relative to Mn's fitted energy and O₂'s fitted energy.", "In our tests on oxides, the gap in r²SCAN with a U missed measured ones by 0.5 eV on average, and was about as often too wide as too narrow.", "r²SCAN+U+rVV10 can choose the wrong magnetic order, or give one to a crystal that really has none."], "caution": "Some of these results are doubtful; see the notes after them.", "structure": {"cell": {"a": 2.858, "c": 14.64}, "sites": [["Mn", "3a", 0, 0, 0], ["O", "6c", 0, 0, 0.3982]], "relaxed_in": "r²SCAN+U+rVV10 (U = 1.7 eV on Mn)", "before_relaxation": {"source": "a calculated one from the Alexandria database", "space_group": "R-3m", "cell": {"a": 2.929, "c": 16.361}, "sites": [["Mn", "3a", 0, 0, 0], ["O", "6c", 0, 0, 0.392]]}}, "values": {"formation_energy_eV_per_atom": -1.757, "energy_above_hull_meV_per_atom": 91, "band_gap_eV": 2.28, "gap_is_direct": false, "least_direct_gap_eV": 2.48, "density_g_per_cm3": 4.18, "volume_Å3_per_atom": 11.51, "magnetic_order": "ferromagnetic", "kind_of_order_is_decided_in_this_method": false, "net_moment_μB_per_formula_unit": 3.0, "dimensions_of_bonding": 2, "is_polar": false, "nearest_neighbours_Å": {"Mn–O": 1.9}, "neighbours": {"Mn": "6 O at 1.90 Å [MnO₆ octahedron, angles 83 to 97°]", "O": "3 Mn at 1.90 Å"}, "shortest_distances_of_other_pairs_Å": {"Mn–Mn": 2.86}, "lowest_mixture_of_other_formulas": [{"formula": "Mn7O13", "space_group": "P-1", "share_of_atoms": 0.952, "formation_energy_eV_per_atom": -1.862, "structure_is_by_analogy": true}, {"formula": "O2", "share_of_atoms": 0.048}], "energy_above_that_mixture_meV_per_atom": 16}, "measured": ["Measured on MnO2 (β): band gap 0.26 eV (thermal gap from intrinsic conduction, intrinsic conductivity vs temperature).", "Measured on MnO2 (P42/mnm): band gap 0.26 eV (powder).", "Measured on MnO2 (phase not stated): density 5 g/cm³ (298 K).", "Measured on MnO2 (pyrolusite, P42/mnm): density 5.06 g/cm³ (single crystal).", "Measured on MnO2 (pyrolusite, P42/mnm): density 5.026 g/cm³ (given as specific gravity).", "Measured on MnO2 (TiO2 type): formation enthalpy -520 kJ/mol.", "Measured on MnO2 (P42/mnm): formation enthalpy -520 kJ/mol (298 K, Kubaschewski thermochemical tables).", "Measured on MnO2 (pyrolusite, P42/mnm): formation enthalpy -520.9 kJ/mol, or -1.8 eV/atom (298 K).", "Measured on MnO2 (P42/mnm): volume 9.21 Å³/atom (diffraction).", "Measured on MnO2 (P42/mnm): volume 9.24 Å³/atom (diffraction)."], "notes_on_the_results": {"notes": ["Through its 6 O, Mn shares edges with 6 Mn.", "The strongest bonds, judged by their lengths, form layers, and the shortest contact between those is O–O at 2.98 Å.", "The crystal lies 91 meV per atom above another structure of this formula, a measured one (COD 1514234) in space group P4_2/mnm. That structure has a formation energy of −1.849 eV per atom and 9.2 Å³ per atom, and is listed with 6 atoms in its primitive cell. On its own mesh of k-points, that structure's gap is 0.7 eV in r²SCAN+U+rVV10 (a full calculation may find another magnetic order, and a gap that differs by about 1 eV).", "The magnetic order is undecided, since the lowest states are too close to rank with confidence.", "The gap depends on the order: in r²SCAN+U+rVV10 and on the same k-points, another state, with opposed spins and no net moment, has a gap that is 0.22 eV wider.", "Occupations of the d shells' natural orbitals, out of 1 for each spin, with U = 1.7 eV on Mn: Mn, majority 0.99 × 3, 0.51 × 2 and minority 0.32 × 2, 0.11 × 3.", "The band gap is indirect, from a point near k = (0.14, 0.14, 0) to a point near k = (0, 0.29, 1). Both edges of the gap belong to the majority spin. The least direct gap within one spin lies at a point near k = (0, 0.26, 0.66). Here k is in the reciprocal axes of the conventional cell."]}, "run_times": {"relaxation_and_ground_state": ["The learned potential PET-OMat, first guess at the structure, which DFT may not use (3 atoms): 12 s on 4 vCPUs (AMD EPYC).", "r²SCAN+U+rVV10 single point, 14 runs: from 5 s (3 atoms, 256 k-points, light settings) to 13 s (6 atoms, 392 k-points, spin-polarised, light settings) on 4 vCPUs (Intel Xeon), summing to 2.1 min.", "r²SCAN+U+rVV10 relaxation, 4 runs (spin-polarised): from 8 s (3 atoms, 256 k-points, 2 steps) to 18 s (3 atoms, 256 k-points, 9 steps) on 4 vCPUs (Intel Xeon), summing to 52 s.", "r²SCAN+U+rVV10 relaxation, 3 runs (spin-polarised): from 2 s (3 atoms, 1,323 k-points, 2 steps) to 11 s (6 atoms, 675 k-points, 6 steps) on 16 vCPUs, summing to 21 s.", "r²SCAN+U+rVV10 single point with band energies, 2 runs (3 atoms, 1,350 k-points, spin-polarised): 14 s (bands at 44 k-points) and 15 s (bands at 156 k-points) on 4 vCPUs (Intel Xeon).", "Together these used 20 vCPU-minutes."]}}